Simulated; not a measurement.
{"formula": "CaY2O2", "space_group": "I4/mmm", "property": "optical response and colour of a metal", "method": {"name": "r²SCAN+rVV10", "program": "dft", "known_error": "In our tests on 21 metals, its reflectance near 633 nm missed the measured one by 4 percentage points in the median, but by 19 to 28 in copper, TiN and AuAl₂, and in an earlier test by 38 in VN."}, "notes": ["The spectrum is that of independent particles, without local fields or spin–orbit coupling. The free electrons' damping isn't calculated, but taken as 0.1 eV. The transitions between bands are smeared by 0.1 eV, and their lifetimes, which would smooth peaks and dips, are left out.", "A reflectance is a flat surface's at normal incidence, and the colour is that of its mirror reflection in daylight. They and ε are means over polarisations. The film is free-standing and has that mean ε, and the sunlight is AM1.5G. The sphere is far smaller than the wavelength, and a value for a range is a mean over photon energy. The dip is the lowest clear local minimum from 390 to 750 nm, and its place is only rough.", "The lowest plasmon is taken as the first energy at which ε₁ rises through zero with an ε₂ under 2, or under 5 if that zero is sharp. The strongest peak of energy loss can lie far higher."], "values": {"unscreened_plasma_energy_of_free_electrons_eV": 3.13, "least_unscreened_plasma_energy_over_polarisations_eV": 0.85, "polarisation_of_plasmon_and_onset": "across c", "lowest_plasmon_eV": 2.71, "interband_onset_eV": null, "width_of_clear_window_above_plasmon_eV": 1.34, "reflectance_percent": {"450 nm": 10, "550 nm": 48, "633 nm": 51, "650 nm": 51}, "permittivity_at_633_nm": {"ε1": -1.7, "ε2": 5.1}, "dip_in_reflectance": {"wavelength_nm": 400, "reflectance_percent": 4}, "interband_ε2": {"0.5 eV": 18, "0.75 eV": 9.3, "1 eV": 5.0, "1.25 eV": 1.9, "1.5 eV": 3.1, "2 eV": 4.7, "3 eV": 0.76, "5 eV": 3.4}, "plasmonic_quality_−ε1/ε2_at_633_nm": 0.34, "colour_CIELAB": {"L*": 74, "a*": -9, "b*": 48, "C*": 49}, "sunlight_absorbed_by_an_opaque_piece_percent": 48, "daylight_through_a_10_nm_film_percent": 75, "width_of_hyperbolic_range_eV": 0.29, "absorption_of_a_small_sphere_in_water_um2_per_um3": {"400 to 700 nm": 39, "700 to 1350 nm": 23}, "mean_interband_ε2_from_800_to_2500_nm": 6.1}, "structure": {"cell": {"a": 3.898, "c": 17.145}, "sites": [["Ca", "2a", 0, 0, 0], ["Y", "4e", 0, 0, 0.3123], ["O", "4d", 0, 0.5, 0.25]], "relaxed_in": "r²SCAN+rVV10", "starting_structure": "a calculated one from the Alexandria database"}, "ground_state": {"method": "r²SCAN+rVV10", "program": "dft", "energy_above_hull_meV_per_atom": 85, "magnetic_order": "none"}, "notes_on_the_results": {"notes": ["The free electrons' plasma energy is 3.13 eV (3.8 across c and 0.9 along c). The plasmon is given for light polarised across c, where the crystal conducts best. With the transitions between bands, the lowest plasmon lies at 2.71 eV, where that polarisation's ε₁ rises through zero and ε₂, with the free electrons' part, is 0.87. By axis, the lowest plasmons are: 2.71 eV across c and 1.18 eV along c.", "Up to 8 eV, the mean ε₂ of the transitions between bands has local peaks of 4.9 at 1.9 eV, 4.0 at 5.3 eV and 2.5 at 7.0 eV. For light polarised across c, the ε₂ of the transitions between bands is already over 1 at 0.3 eV, the lowest energy that is looked at, so no onset is given. But it falls under 1 higher up. Counting only energies below 5 eV, it stays there longest from 2.56 eV, and that stretch ends at 4.05 eV. It stays under 1 from the plasmon up to 4.05 eV, which is a clear window of 1.34 eV.", "At 633 nm, by axis, ε is −2.4 + 2.0i across c and −0.28 + 11i along c. Depending on the polarisation, it reflects 55% across c and 44% along c, a contrast of 10 points by the unrounded values.", "Between 0.5 and 5 eV, a small sphere of it in water absorbs with its most prominent peak at 1.75 eV, where its cross-section for each volume is 66 μm² per μm³ and ε is −3.4 + 2.1i for the polarisation that absorbs most. The sphere's plasmon needs ε₁ near −3.5 and a small ε₂.", "From 1.25 eV to 1.54 eV the crystal is hyperbolic: ε₁ is negative for one polarisation and positive for another, and in both larger in size than ε₂. The loss matters least at 1.40 eV, where ε is −7.3 + 2.2i across c and 6.5 + 2.6i along c. Its lower end is set by the positive ε₁, and just beyond it ε is 1.8 + 2.1i along c. Its upper end is set by the positive ε₁, and just beyond it ε is 8.8 + 9.1i along c."]}, "run_times": {"this_property": ["r²SCAN+rVV10 single point with independent-particle optics (5 atoms, 512 k-points, 52 empty bands): 4.9 min on 4 vCPUs (AMD EPYC)."]}}